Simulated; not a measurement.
{"formula": "Ba2CdThTe5", "space_group": "Cmc2_1", "property": "Bader charges", "method": {"name": "r²SCAN+rVV10, with Bader's analysis of the density", "program": "our DFT code", "known_error": "In our tests on over 100 crystals, our DFT code's and VASP's mean charges of an element differed by 0.01 e in the median, and by about 0.3 e at most, in perchlorates, where our DFT code's match a calculation with all the electrons."}, "notes": ["Sites are numbered by element in the order of the structure's list, and are given only where an element's atoms differ by 0.05 e or more.", "A Bader charge is not an oxidation state: in a salt it's usually smaller, and in an alloy it also counts how the atoms share the space.", "Our own script averages the atoms' charges, and gives any maximum of the density on a bond between two like atoms of a non-metal or metalloid to those atoms.", "The values leave out spin–orbit coupling.", "The remaining notes are on the crystal's structure and ground state.", "Without spin–orbit coupling, a narrow gap in r²SCAN+rVV10 of a compound of Sb, Te, Hg or Tl can be too wide as well as too narrow.", "With spin–orbit coupling a gap in r²SCAN+rVV10 is usually too narrow, so it needn't be nearer the real one than the gap without."], "caution": "The crystal's structure or ground state is in some doubt; see the notes after the results.", "values": {"mean_charges_e": {"Ba": 1.42, "Cd": 0.52, "Th": 2.04, "Te": -1.08}, "charges_of_unlike_sites_e": {"Te1": -0.82, "Te2": -1.17, "Te3": -1.13, "Te4": -1.24, "Te5": -1.05}, "mean_basin_volumes_Å3": {"Ba": 28.9, "Cd": 23.2, "Th": 24.1, "Te": 45.2}}, "structure": {"cell": {"a": 4.649, "b": 20.083, "c": 14.196}, "sites": [["Ba", "4a", 0, 0.1117, 0], ["Ba", "4a", 0, 0.1233, 0.3683], ["Cd", "4a", 0, 0.4474, 0.2426], ["Th", "4a", 0, 0.205, 0.6703], ["Te", "4a", 0, 0.0508, 0.6299], ["Te", "4a", 0, 0.29, 0.0219], ["Te", "4a", 0, 0.3057, 0.3225], ["Te", "4a", 0, 0.3579, 0.6813], ["Te", "4a", 0, 0.4972, 0.919]], "relaxed_in": "r²SCAN+rVV10", "starting_structure": "a calculated one from the Alexandria database"}, "ground_state": {"method": "r²SCAN+rVV10", "program": "our DFT code", "energy_above_hull_meV_per_atom": 0, "magnetic_order": "none"}, "notes_on_the_results": {"notes": ["The remaining notes are on the crystal's structure and ground state.", "The ground state's band edges weren't searched for again with spin–orbit coupling, so its gap with that may be too wide."]}, "run_times": {"this_property": ["Our DFT code, r²SCAN+rVV10 single point with Bader charges (18 atoms, 81 k-points): 64 s on 16 vCPUs (Intel Xeon)."]}}